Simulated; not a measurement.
{"formula": "ZrB2", "space_group": "P6/mmm", "property": "optical response and colour of a metal", "method": {"name": "r²SCAN", "program": "dft", "known_error": "In our tests on 21 metals, its reflectance near 633 nm missed the measured one by 4 percentage points in the median, but by 19 to 28 in copper, TiN and AuAl₂, and in an earlier test by 38 in VN."}, "notes": ["The spectrum is that of independent particles, without local fields or spin–orbit coupling. The free electrons' damping isn't calculated, but taken as 0.1 eV. The transitions between bands are smeared by 0.1 eV, and their lifetimes, which would smooth peaks and dips, are left out.", "A reflectance is a flat surface's at normal incidence, and the colour is that of its mirror reflection in daylight. They and ε are means over polarisations. The film is free-standing and has that mean ε, and the sunlight is AM1.5G. The sphere is far smaller than the wavelength, and a value for a range is a mean over photon energy.", "The lowest plasmon is taken as the first energy at which ε₁ rises through zero with an ε₂ under 2, or under 5 if that zero is sharp. The strongest peak of energy loss can lie far higher. Over 8 eV ε₁ often grazes zero, so the plasmon can be many eV wide, and another zero could have counted. Its energy hasn't been tested against measurement."], "values": {"unscreened_plasma_energy_of_free_electrons_eV": 4.53, "least_unscreened_plasma_energy_over_polarisations_eV": 4.39, "polarisation_of_plasmon_and_onset": "none, as they are those of the mean ε", "lowest_plasmon_eV": 20.82, "interband_onset_eV": null, "reflectance_percent": {"450 nm": 49, "550 nm": 53, "633 nm": 53, "650 nm": 54}, "permittivity_at_633_nm": {"ε1": 3.1, "ε2": 22}, "interband_ε2": {"0.5 eV": 20, "0.75 eV": 25, "1 eV": 28, "1.25 eV": 28, "1.5 eV": 27, "2 eV": 22, "3 eV": 14, "5 eV": 8.3}, "colour_CIELAB": {"L*": 78, "a*": -1, "b*": 3, "C*": 3}, "sunlight_absorbed_by_an_opaque_piece_percent": 45, "daylight_through_a_10_nm_film_percent": 21, "width_of_hyperbolic_range_eV": 0.0, "absorption_of_a_small_sphere_in_water_um2_per_um3": {"400 to 700 nm": 14, "700 to 1350 nm": 4.7}, "mean_interband_ε2_from_800_to_2500_nm": 26}, "structure": {"cell": {"a": 3.168, "c": 3.551}, "sites": [["Zr", "1a", 0, 0, 0], ["B", "2d", "1/3", "2/3", 0.5]], "relaxed_in": "r²SCAN", "starting_structure": "a measured one from the Crystallography Open Database"}, "ground_state": {"method": "r²SCAN", "program": "dft", "energy_above_hull_meV_per_atom": 0, "magnetic_order": "none"}, "notes_on_the_results": {"notes": ["The free electrons' plasma energy is 4.53 eV (4.6 across c and 4.4 along c). The mean ε₁ first rises through zero at 0.77 eV, but with an ε₂ of 30 that is too damped to count as a plasmon. The lowest zero that is sharp, or has little loss, is the plasmon at 20.82 eV.", "Up to 8 eV, the mean ε₂ of the transitions between bands has a local peak of 28 at 1.1 eV. It is already over 1 at 0.3 eV, the lowest energy that is looked at, so no onset is given. A clear window, in which it stays under 1 just above the plasmon, is looked for only where the plasmon lies under 5 eV.", "The absorption of a small sphere of it in water has no strong, clear peak between 0.5 and 5 eV, but rises to 49 μm² per μm³ by 5 eV. The sphere's plasmon needs ε₁ near −3.5 and a small ε₂.", "From 4.47 eV to 5.02 eV, ε₁ is negative for one polarisation and positive for another, and that is the widest of several such stretches. But to count as hyperbolic it has to be larger in size than ε₂ in both, and no such range is 0.05 eV wide. Within that stretch it comes nearest at 4.84 eV, where ε is 1.2 + 8.3i across c and −1.3 + 8.6i along c."]}, "run_times": {"this_property": ["r²SCAN single point with independent-particle optics (3 atoms, 2,352 k-points, 17 empty bands): 6.3 min on 4 vCPUs (AMD EPYC)."]}}